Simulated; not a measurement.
{"formula": "Zr2TiNi4As4", "space_group": "Pm", "property": "relaxed structure and formation energy", "method": {"name": "r²SCAN", "program": "dft", "known_error": "On compounds other than oxides and halides in our tests, it missed measured formation enthalpies by 0.06 eV per atom and volumes by 1.6% on average. Its competing phases and elements may have used any of our builds. Put on one zero, their energies agreed within 0.13 meV per atom in nine of ten, but about one magnetic run in fifty ended in another state."}, "notes": ["A learned potential took the relaxation's first steps, and DFT finished it. No distortion of lower symmetry was looked for, except any that an order of spins or orbitals brings, so the crystal may be unstable against one.", "The hull is built from a list of measured and predicted phases of these elements, in the same method. Most of those were relaxed by a learned potential and then loosely by DFT, which in a few left the potential's cell as it was.", "In our tests the cohesive energies of 22 transition metals missed by 0.4 eV per atom on average, and a compound carries its elements' errors in proportion.", "The states at the Fermi level are averaged over about 0.1 eV.", "A label such as Zr1 counts that element's sites, in the structure's order.", "Our list of phases has no other structure of this formula, so none was compared."], "values": {"formation_energy_eV_per_atom": -0.804, "energy_above_hull_meV_per_atom": 48, "cohesive_energy_eV_per_atom": 5.0, "band_gap_eV": 0.0, "states_at_fermi_level_per_eV_per_atom": 0.22, "unenhanced_sommerfeld_coefficient_mJ_per_K2_per_mol_of_atoms": 0.53, "density_g_per_cm3": 7.39, "volume_Å3_per_atom": 15.63, "magnetic_order": "none", "dimensions_of_bonding": 3, "is_polar": true, "nearest_neighbours_Å": {"Ni–As": 2.32, "Zr–As": 2.61, "Ti–As": 2.66}, "neighbours": {"Zr1": "5 As (1 at 2.61, 2 at 2.67 and 2 at 2.76 Å), 6 Ni at 2.84 to 3.10 Å and 2 Zr at 3.34 and 3.40 Å [1 more As at 3.69 Å]", "Zr2": "5 As (2 at 2.72, 1 at 2.74 and 2 at 2.78 Å), 6 Ni at 2.78 to 3.05 Å, 2 Ti at 3.27 Å and 2 Zr at 3.34 and 3.40 Å [1 more As at 3.68 Å]", "Ti": "5 As (2 at 2.66, 1 at 2.70 and 2 at 2.71 Å), 6 Ni (3 at 2.71, 1 at 2.95 and 2 at 3.06 Å) and 2 Zr at 3.27 Å [1 more As at 3.36 Å]", "Ni1": "4 As (3 at 2.35 and 1 at 2.42 Å), 2 Ni at 2.63 Å, 2 Ti at 2.71 Å and 2 Zr at 2.78 and 3.10 Å [NiAs₄ tetrahedron, angles 102 to 115°]", "Ni2": "4 As (1 at 2.32, 2 at 2.33 and 1 at 2.42 Å), 2 Ni at 2.74 Å, 2 Zr at 2.84 and 3.05 Å and 2 Ti at 3.06 Å [NiAs₄ tetrahedron, angles 95 to 115°]", "Ni3 and Ni4": "4 As at 2.38 to 2.55 Å, 2 Ni at 2.63 to 2.74 Å, 4 Zr at 2.85 to 3.00 Å and 1 Ti at 2.71 to 2.95 Å [NiAs₄ tetrahedron, angles 97 to 119°]", "As1 and As2": "4 Ni at 2.32 to 2.43 Å, 2 Ti at 2.66 to 2.71 Å and 1 Zr at 2.61 to 2.74 Å", "As3": "4 Ni (2 at 2.35, 1 at 2.43 and 1 at 2.55 Å) and 4 Zr (2 at 2.67 and 2 at 2.78 Å)", "As4": "4 Ni (2 at 2.33, 1 at 2.48 and 1 at 2.49 Å), 1 Ti at 2.70 Å and 4 Zr (2 at 2.72 and 2 at 2.76 Å)"}, "shortest_distances_of_other_pairs_Å": {"Ti–Ti": 3.76}, "lowest_mixture_of_other_formulas": [{"formula": "Zr2Ni3As3", "space_group": "Pnma", "share_of_atoms": 0.727, "formation_energy_eV_per_atom": -0.861, "structure_is_from": "OQMD"}, {"formula": "TiNiAs", "space_group": "Pnma", "share_of_atoms": 0.273, "formation_energy_eV_per_atom": -0.826, "structure_is_from": "the Materials Project"}], "energy_above_that_mixture_meV_per_atom": 48}, "structure": {"cell": {"a": 6.419, "b": 3.76, "c": 7.121, "beta": 90.02}, "sites": [["Zr", "1a", 0, 0, 0], ["Zr", "1a", 0.4951, 0, 0.1456], ["Ti", "1b", 0.5428, 0.5, 0.5184], ["Ni", "1a", 0.4056, 0, 0.7639], ["Ni", "1a", 0.8884, 0, 0.3856], ["Ni", "1b", 0.1729, 0.5, 0.2718], ["Ni", "1b", 0.6594, 0.5, 0.8841], ["As", "1a", 0.2552, 0, 0.4637], ["As", "1a", 0.7744, 0, 0.6946], ["As", "1b", 0.2842, 0.5, 0.9287], ["As", "1b", 0.7914, 0.5, 0.2132]], "relaxed_in": "r²SCAN", "before_relaxation": {"source": "a calculated one from the Open Quantum Materials Database", "space_group": "Pm", "cell": {"a": 6.399, "b": 3.766, "c": 7.209, "beta": 90.35}, "sites": [["Zr", "1a", 0, 0, 0], ["Zr", "1a", 0.4941, 0, 0.1405], ["Ti", "1b", 0.5501, 0.5, 0.5126], ["Ni", "1a", 0.4092, 0, 0.7575], ["Ni", "1a", 0.8887, 0, 0.3842], ["Ni", "1b", 0.175, 0.5, 0.2686], ["Ni", "1b", 0.6617, 0.5, 0.8778], ["As", "1a", 0.2602, 0, 0.4588], ["As", "1a", 0.783, 0, 0.6908], ["As", "1b", 0.283, 0.5, 0.9194], ["As", "1b", 0.7915, 0.5, 0.2094]]}}, "notes_on_the_results": {"notes": ["Through its 5 As, Zr1 shares edges with 4 Zr and 6 Ni, and corners with 4 Zr (Zr–As–Zr 135°), 4 Ti and 8 Ni. Through its 5 As, Zr2 shares edges with 4 Zr, 2 Ti and 6 Ni, and corners with 4 Zr (Zr–As–Zr 135°) and 8 Ni. Through its 5 As, Ti shares edges with 2 Zr, 2 Ti and 6 Ni, and corners with 4 Zr and 8 Ni. Through its 4 As, Ni1 shares edges with 2 Zr, 2 Ti and 2 Ni, and corners with 6 Zr and 8 Ni (Ni–As–Ni 106 to 128°). Through its 4 As, Ni2 shares edges with 2 Zr, 2 Ti and 2 Ni, and corners with 6 Zr, 2 Ti and 8 Ni (Ni–As–Ni 108 to 129°). Through their 4 As, Ni3 and Ni4 each share edges with 4 Zr, 1 Ti and 2 Ni, and corners with 2 Zr, 3 Ti and 8 Ni (Ni–As–Ni 101 to 129°).", "The formation energy is relative to ω-Zr (lower in r²SCAN than its usual form), ω-Ti (lower in r²SCAN than its usual form), ferromagnetic fcc Ni and black As (not its usual form).", "No lower state came from starting with parallel or opposed spins.", "It has no gap, as the valence and conduction bands overlap, by at least 0.34 eV."]}, "run_times": {"relaxation_and_ground_state": ["The learned potential PET-OMat, first guess at the structure, which DFT may not use (11 atoms): 10 s on 4 vCPUs (AMD EPYC).", "r²SCAN single point, 4 runs (11 atoms): from 19 s to 29 s (both of those: 192 k-points, light settings) on 4 vCPUs (AMD EPYC), summing to 95 s.", "r²SCAN single point, 8 runs: from 11 s (11 atoms, 192 k-points, spin-polarised, light settings) to 33 s (22 atoms, 96 k-points, spin-polarised, light settings) on 16 vCPUs (AMD EPYC), summing to 3.0 min.", "r²SCAN relaxation (11 atoms, 216 k-points, 6 steps): 21 s on 16 vCPUs (AMD EPYC).", "r²SCAN single point with band energies, 3 runs (11 atoms, 252 k-points): from 13 s (bands at 50 k-points) to 57 s (bands at 1,148 k-points) on 16 vCPUs (AMD EPYC), summing to 93 s.", "r²SCAN single point with band energies (11 atoms, 252 k-points, bands at 25 k-points): 34 s on 4 vCPUs (AMD EPYC).", "Together these used 87 vCPU-minutes."]}}